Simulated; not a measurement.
{"formula": "RbGdHgTe3", "space_group": "Cmcm", "property": "refractive index and optical absorption", "method": {"name": "r²SCAN+rVV10 by independent particles, moved to HSE06's gap, without excitons, local fields, phonons or spin–orbit coupling", "program": "dft", "known_error": "We have no test on magnets, and in our tests on 54 other crystals with direct gaps over 1.2 eV, it missed the refractive index measured below the gap by 3% on average."}, "notes": ["The onsets share the error of HSE06's gap. In our tests on 150 semiconductors to which it gave 1 to 4 eV, HSE06 missed the measured gap by 0.3 eV on average, and was up to about 1 eV too narrow in ionic ones.", "The remaining notes are on the crystal's structure and ground state.", "The gap in r²SCAN+rVV10 is typically 20 to 30% too narrow, by our tests.", "With spin–orbit coupling a gap in r²SCAN+rVV10 is usually too narrow, so it needn't be nearer the real one than the gap without.", "r²SCAN+rVV10 can choose the wrong magnetic order, or give one to a crystal that really has none."], "caution": "Some of these results are doubtful; see the notes after them.", "values": {"refractive_index_at_long_wavelengths": 2.72, "electronic_permittivity": 7.41, "refractive_index_at_589_nm": 3.17, "refractive_index_at_589_nm_by_polarisation": {"along a": 3.18, "along b": 2.97, "along c": 3.34}, "birefringence_at_long_wavelengths": 0.228, "birefringence_at_589_nm": 0.367, "abbe_number": null, "onset_of_direct_absorption_at_1_per_μm_eV": 1.87, "onset_above_band_gap_eV": 0.2, "onset_of_direct_absorption_at_10_per_μm_eV": 2.54, "direct_absorption_at_589_nm_per_μm": 4.3, "efficiency_of_an_ideal_solar_cell_0.5_μm_thick_by_direct_absorption_percent": 24.3}, "structure": {"cell": {"a": 4.493, "b": 15.967, "c": 11.765}, "sites": [["Rb", "4c", 0, 0.2464, 0.25], ["Gd", "4a", 0, 0, 0], ["Hg", "4c", 0, 0.5422, 0.25], ["Te", "4c", 0, 0.928, 0.25], ["Te", "8f", 0, 0.3676, 0.547]], "relaxed_in": "r²SCAN+rVV10", "starting_structure": "a calculated one from the Open Quantum Materials Database"}, "ground_state": {"method": "r²SCAN+rVV10", "program": "dft", "energy_above_hull_meV_per_atom": 0, "magnetic_order": "antiferromagnetic"}, "notes_on_the_results": {"notes": ["Every transition is moved up by 0.38 eV, which makes the least direct gap 1.67 eV, as in HSE06. That is also its band gap.", "The transition across r²SCAN+rVV10's least direct gap is allowed: its Kane energy 2|p|²/m is 1.11 eV, as a mean over polarisations (3.3 along a, 0.00 along b and 0.00 along c).", "Some polarisation reaches 1 per μm at 1.71 eV, and at 1.96 eV all of them do, a spread of 0.25 eV. By axis, it is first reached at 1.71 eV along a, 1.96 eV along b and 1.90 eV along c.", "Up to 9 eV, the mean ε₂, smoothed by 0.1 eV, has peaks of 11 at 3.7 eV and 8.5 at 5.0 eV.", "Light of 589 nm lies above the direct gap, so the index there is the real part of a complex one, which we haven't tested and which can change fast with the wavelength. The mean index rises by 0.2460 from 656 to 486 nm, for an Abbe number of 8.8, which doesn't count, since the crystal absorbs at or near those wavelengths.", "Sunlight (AM1.5G) offers 23.3 mA/cm² above the band gap of 1.67 eV, of which a film 500 nm thick on a mirror, with no reflection at its front, absorbs 19.3. With only the radiative loss of a perfect absorber with that gap, a film's efficiency would be 24.3%.", "In a magnet one shift for all transitions is crude, and those within an ion's own shell, which colour many such crystals, are missing. If p, d or f levels of Hg and Te form a band edge, spin–orbit coupling mixes them, which can shrink the spread between polarisations. r²SCAN+rVV10 misplaces the f levels of Gd, so the transitions from or to them are unreliable.", "Spin–orbit coupling, which is left out, narrows the band gap by an estimated 0.21 eV, and may move the onsets by as much. The absorption at 589 nm could then be much stronger.", "The remaining notes are on the crystal's structure and ground state.", "The ground state's band edges weren't searched for again with spin–orbit coupling, so its gap with that may be too wide."]}, "run_times": {"this_property": ["HSE06 single point with band energies (24 atoms, 8 k-points, bands at 5 k-points, spin-polarised): 38 s on 32 vCPUs (AMD EPYC).", "PBEsol+U single point (24 atoms, 4 k-points, spin-polarised): 9 s on 4 vCPUs (AMD EPYC).", "HSE06 single point (24 atoms, 8 k-points, spin-polarised): 25 s on 32 vCPUs (AMD EPYC).", "r²SCAN+rVV10 single point with independent-particle optics (24 atoms, 72 k-points, 381 bands, k·p interpolation between the k-points, spin-polarised): 3.2 min on 16 vCPUs (AMD EPYC).", "r²SCAN+rVV10 single point with independent-particle optics (24 atoms, 72 k-points, 1 k-point for the optics, 88 empty bands, spin-polarised): 3.1 min on 16 vCPUs (AMD EPYC).", "Together these used 2.3 vCPU-hours."]}}